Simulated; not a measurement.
{"formula": "MgGeAs2", "space_group": "I-42d", "property": "point defect", "of": {"defect": "interstitial Ge"}, "method": {"name": "HSE06 supercell at one k-point, with the atoms relaxed from where r²SCAN left them after a search in PBEsol, and corrected for its size, with r²SCAN's changes of energy in a larger supercell of 96 atoms", "program": "VASP 6.6.1, with our DFT code for the band gap and the permittivities, and pydefect 0.10.1 for the correction", "known_error": "This sort of defect wasn't checked systematically, but donors' levels deeper than 0.1 eV were 0.3 eV from measured ones on average, and anion vacancies' 0.5 eV; those tests had no larger supercell and no relaxation in the hybrid."}, "notes": ["Charges from +4 to 0 were calculated, in a supercell of 48 atoms whose images lie 10.9 Å apart. There, at one mean-value k-point, away from Γ, VASP relaxed 25 defect structures with PBEsol, and then, with r²SCAN, the best at each charge that the defect held. A relaxation stops, often at its first step in the second functional, once it is predicted to gain under 4 meV more in the first or 8 meV in the second, and that gain is counted. One that runs out of steps may have up to 50 meV left. The size correction (after Kumagai and Oba) uses a static permittivity of 11.9 to 12.5 by axis.", "Each charge's spin was chosen in PBEsol, at a k-point that splits degenerate levels, so a higher one may be the true one. Only its likeliest places were calculated, so a lower one may have been missed. Only the nearest neighbours are listed, so longer bonds may be left out.", "The remaining notes are on the crystal's structure and ground state.", "The gap in r²SCAN is typically 20 to 30% too narrow, by our tests."], "caution": "Some of these results are doubtful; see the notes after them.", "values": {"host_band_gap_eV": 1.53, "stable_charges": [2, 1, 0], "further_charges_may_be_stable": true, "transition_levels": [{"charges": "+2/+1", "above_valence_band_eV": 0.87, "below_conduction_band_eV": 0.66}, {"charges": "+1/0", "above_valence_band_eV": 1.05, "below_conduction_band_eV": 0.48}], "capture_of_a_carrier": {"charge_before": 1, "captures": "hole", "zero_phonon_line_eV": 0.87, "relaxation_energy_eV": 0.3, "mean_phonon_energy_meV": 18, "huang_rhys_factor": 17.0, "classical_barrier_to_nonradiative_capture_eV": 0.26, "emission_peak_if_radiative_eV": 0.57, "emission_width_at_300_K_eV": 0.3}}, "structure": {"cell": {"a": 5.962, "c": 11.097}, "sites": [["Mg", "4a", 0, 0, 0], ["Ge", "4b", 0, 0, 0.5], ["As", "8d", 0.2752, 0.25, 0.125]], "relaxed_in": "r²SCAN", "starting_structure": "a calculated one from the Materials Project"}, "ground_state": {"method": "r²SCAN", "program": "our DFT code", "energy_above_hull_meV_per_atom": 8, "magnetic_order": "none"}, "notes_on_the_results": {"notes": ["VASP then relaxed the perfect cell and five of the defect's structures in HSE06, on the same lattice. The perfect cell's atoms moved by up to 0.02 Å, which gained 0.01 eV, and the defect's structures were given the same moves beforehand. The valence-band top is the perfect cell's highest level, moved by r²SCAN's step from its k-point to the true top. The gap of 1.53 eV is HSE06's by our DFT code on r²SCAN's structure, plus the 0.02 eV by which relaxing widened it at the cell's k-point.", "With r²SCAN, VASP also relaxed the states that are stable or nearly so in a larger supercell, of 96 atoms whose images lie 13.8 Å apart, and corrected them likewise. That changed their energies by +0.02 eV at +2, +0.11 eV at +1 and +0.20 eV at 0. HSE06 wasn't run in that cell, and its energies at those charges are given the same changes.", "As the Fermi level rises through the gap, the defect's charge goes from +2 to +1, then 0. (+2/+1) lies 0.87 eV above the valence-band top and 0.66 eV below the conduction-band bottom. (+1/0) lies 1.05 eV above the valence-band top and 0.48 eV below the conduction-band bottom. No negative state was found to be stable in the gap.", "Counting from the valence-band top, the study from r²SCAN's energies, in HSE06's gap of 1.51 eV on r²SCAN's structure, has (+2/+1) at 0.75 eV; (+1/0) at 0.98 eV.", "At a charge of +2, it has 2 Mg at 2.73 to 2.76 Å, 6 As at 2.78 to 3.06 Å and 2 Ge at 2.86 Å. At a charge of +1, with one unpaired electron and 75% of the atoms' spin on three Ge and two As, it has 5 As at 2.54 to 2.99 Å, 2 Mg at 2.74 to 2.80 Å and 2 Ge at 2.87 Å. At a charge of 0, it has 4 As at 2.48 to 2.89 Å, 2 Mg at 2.69 to 2.78 Å and 2 Ge at 2.96 Å.", "The defect's own relaxation in HSE06 gained 0.03 eV at +4, 0.02 eV at +3, 0.02 eV at +2, 0.02 eV at +1 and 0.03 eV at 0.", "At a charge of +1 the defect can capture a hole from the valence-band top, which frees 0.87 eV. The atoms then move, by 7.3 amu^½ Å in mass-weighted distance, and give 0.30 eV to phonons, so the emission peaks at 0.57 eV. Of that relaxation, 0.05 eV is the correction for the cell's size, mostly for the ions' polarisation beyond it. The motion and its forces are only those within the cell. By the forces that set off that motion, the phonons' mean energy is 18 meV, and so the Huang–Rhys factor is 17. That makes the band 0.17 eV wide at half its height in the cold, and 0.30 eV at 300 K. The two states' parabolas cross 0.26 eV up, which is the classical barrier to capture without light. Any error in HSE06's gap passes into these energies. Stiff modes rule the phonons' mean energy, so the Huang–Rhys factor is a lower bound. In our one test, HSE06 put the emission of C in GaN 0.6 eV too low.", "No run was made at a negative charge, since the search stops where PBEsol shows no level of the defect's own for more electrons, so such a state isn't ruled out.", "The charge +1 is stable by only 0.09 eV, which is within this method's error, so it may not be stable at all."]}, "run_times": {"this_property": ["Our DFT code, r²SCAN single point (8 atoms, 75 k-points): 8 s on 4 vCPUs (AMD EPYC).", "Our DFT code, HSE06 single point with band energies (8 atoms, 75 k-points, bands at 5 k-points): 66 s on 16 vCPUs (AMD EPYC).", "Our DFT code, r²SCAN single point with band energies (8 atoms, 5×5×5 k-mesh, bands at 4 k-points): 11 s on 4 vCPUs (AMD EPYC).", "Our DFT code, r²SCAN DFPT Γ-point phonons, permittivity and Born charges with their ground state (8 atoms, 147 k-points, 8×8×8 k-mesh for the density and further k-points of its own for the field's response): 7.6 min on 4 vCPUs (Intel Xeon Platinum 8259CL).", "pydefect, finite-size charge corrections, 30 runs: 2 to 3 s each on 4 vCPUs, summing to 68 s.", "Its runs, timed or not, include those on the perfect crystal, and the semilocal search for the defect's structures."]}}